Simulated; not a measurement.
{"formula": "SrPtSb", "space_group": "P-6m2", "property": "relaxed structure and formation energy", "method": {"name": "r²SCAN+rVV10", "program": "our DFT code"}, "notes": ["A learned potential took the relaxation's first steps, and DFT finished it. No distortion of lower symmetry was looked for, except any that an order of spins or orbitals brings, so the crystal may be unstable against one.", "The values with spin–orbit coupling rest on a further run, with no atom moved. All the others leave it out. In our tests on six compounds, our DFT code and VASP differed by 0.01 eV per atom on average in the coupling's effect on the formation energy.", "The hull is built from a list of measured and predicted phases of these elements, in the same method. Most of those were relaxed by a learned potential and then loosely by DFT, which in a few left the potential's cell as it was.", "In our tests the cohesive energies of 22 transition metals missed by 0.4 eV per atom on average, and a compound carries its elements' errors in proportion.", "The states at the Fermi level are averaged over about 0.1 eV.", "A label such as Sr1 counts that element's sites, in the structure's order.", "A crystal with this formula and space group has been made, but this one began from another, predicted structure, and needn't have the same arrangement of atoms.", "The formation energy is relative to fcc Sr (ferromagnetic in r²SCAN+rVV10, unlike the real metal; the moments lower that metal by about 8 meV per Sr atom), fcc Pt and rhombohedral Sb."], "structure": {"cell": {"a": 4.504, "c": 13.648}, "sites": [["Sr", "1a", 0, 0, 0], ["Sr", "2g", 0, 0, 0.3334], ["Pt", "1d", "1/3", "2/3", 0.5], ["Pt", "2i", "2/3", "1/3", 0.1689], ["Sb", "1f", "2/3", "1/3", 0.5], ["Sb", "2h", "1/3", "2/3", 0.1638]], "relaxed_in": "r²SCAN+rVV10", "before_relaxation": {"source": "a calculated one from the Alexandria database", "space_group": "P-6m2", "cell": {"a": 4.551, "c": 13.814}, "sites": [["Sr", "1a", 0, 0, 0], ["Sr", "2g", 0, 0, 0.3325], ["Pt", "1d", "1/3", "2/3", 0.5], ["Pt", "2i", "2/3", "1/3", 0.1703], ["Sb", "1f", "2/3", "1/3", 0.5], ["Sb", "2h", "1/3", "2/3", 0.1627]]}}, "values": {"formation_energy_eV_per_atom": -1.054, "energy_above_hull_meV_per_atom": 12, "cohesive_energy_eV_per_atom": 4.67, "band_gap_eV": 0.0, "states_at_fermi_level_per_eV_per_atom": 0.58, "unenhanced_sommerfeld_coefficient_mJ_per_K2_per_mol_of_atoms": 1.36, "density_g_per_cm3": 8.4, "volume_Å3_per_atom": 26.65, "magnetic_order": "none", "formation_energy_with_spin_orbit_eV_per_atom": -1.027, "band_gap_with_spin_orbit_eV": 0.0, "states_at_fermi_level_with_spin_orbit_per_eV_per_atom": 0.58, "dimensions_of_bonding": 3, "is_polar": false, "nearest_neighbours_Å": {"Pt–Sb": 2.6, "Sr–Sb": 3.43, "Sr–Pt": 3.44}, "neighbours": {"Sr1": "6 Sb at 3.43 Å and 6 Pt at 3.48 Å", "Sr2": "6 Pt (3 at 3.44 and 3 at 3.45 Å) and 6 Sb (3 at 3.45 and 3 at 3.48 Å)", "Pt1": "3 Sb at 2.60 Å and 6 Sr at 3.45 Å", "Pt2": "3 Sb at 2.60 Å and 6 Sr (3 at 3.44 and 3 at 3.48 Å)", "Sb1": "3 Pt at 2.60 Å and 6 Sr at 3.45 Å", "Sb2": "3 Pt at 2.60 Å and 6 Sr (3 at 3.43 and 3 at 3.48 Å)"}, "lowest_mixture_of_other_formulas": [{"formula": "Sr3Pt2Sb3", "space_group": "Cmcm", "share_of_atoms": 0.667, "formation_energy_eV_per_atom": -1.06, "structure_is_from": "Alexandria"}, {"formula": "SrPt2Sb2", "space_group": "P4/nmm", "share_of_atoms": 0.208, "formation_energy_eV_per_atom": -0.836, "structure_is_by_analogy": true}, {"formula": "SrPt2", "space_group": "Fd-3m", "share_of_atoms": 0.125, "formation_energy_eV_per_atom": -0.928, "structure_is_from": "the Materials Project"}], "energy_above_that_mixture_meV_per_atom": -57}, "notes_on_the_results": {"notes": ["The crystal lies 12 meV per atom above another structure of this formula, one from Alexandria in space group I4_1md. That structure has a formation energy of −1.065 eV per atom and 26.4 Å³ per atom, and is listed with 6 atoms in its primitive cell. On its own mesh of k-points, that structure's gap is zero in r²SCAN+rVV10.", "No lower state came from starting with parallel or opposed spins. The first, coarse run had moments, which died in the relaxation."], "on_the_method": {"known_error": "On compounds with a large volume per atom in our tests, it missed measured formation enthalpies by 0.06 eV per atom and volumes by 1.7% on average. Its competing phases and elements may have used any of our builds. Put on one zero, their energies agreed within 0.13 meV per atom in nine of ten, but about one magnetic run in fifty ended in another state."}}, "run_times": {"relaxation_and_ground_state": ["The learned potential PET-MAD, first guess at the structure, which DFT may not use (9 atoms): 10 s on 4 vCPUs (AMD EPYC).", "Our DFT code, r²SCAN+rVV10 single point, 9 runs (9 atoms): from 10 s (256 k-points, light settings) to 32 s (484 k-points) on 4 vCPUs (Intel Xeon), summing to 2.8 min.", "Our DFT code, r²SCAN+rVV10 single point, 4 runs (18 atoms, spin-polarised, light settings): from 14 s to 25 s (both of those: 128 k-points) on 16 vCPUs (Intel Xeon), summing to 78 s.", "Our DFT code, r²SCAN+rVV10 relaxation, 3 runs (9 atoms, 5 steps): from 13 s (484 k-points) to 17 s (192 k-points, spin-polarised) on 16 vCPUs (Intel Xeon), summing to 47 s.", "Our DFT code, r²SCAN+rVV10 single point with band energies (9 atoms, 243 k-points, bands at 101 k-points): 13 s on 16 vCPUs (Intel Xeon).", "Our DFT code, r²SCAN+rVV10 single point with density of states (9 atoms, 147 k-points, 1,176-point k-mesh for the density of states): 12 s on 16 vCPUs (Intel Xeon).", "Our DFT code, r²SCAN+rVV10+SOC single point with density of states (9 atoms, 147 k-points, 1,176-point k-mesh for the density of states): 36 s on 16 vCPUs (Intel Xeon).", "Together these used 61 vCPU-minutes."]}}